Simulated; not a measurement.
{"formula": "FrCmPo2", "space_group": "R-3m", "property": "effective masses", "method": {"name": "r²SCAN+rVV10 without spin–orbit coupling or phonons, as the bare bands' conductivity masses, averaged over each edge's carriers at 300 K", "program": "The DFT code and BoltzTraP2 26.3.1", "known_error": "We have no test on magnets or on f bands, whose masses depend strongly on the functional."}, "notes": ["A carrier's mass is the harmonic mean over directions.", "The distance to the next band is the least at one k-point, among the states within 0.1 eV of the edge.", "The masses are averaged over magnetic domains.", "The moments are held in their order, which a real crystal may have lost at 300 K. Another order, even of nearly the same energy, can halve or double a heavy mass.", "In reality an actinide's 5f bands are much changed by spin–orbit coupling and by correlation, which are left out, so the figures for any edge that is made of them are only a rough guide.", "The remaining notes are on the crystal's structure and ground state.", "Nearly all the compounds of Cm, Fr and Po from which the hull is built are copies of like elements' compounds, so a missing competing phase is likelier than usual.", "The ground state's two gaps alone don't show whether spin–orbit coupling has inverted the bands.", "Without spin–orbit coupling, the gap in r²SCAN+rVV10 of a compound of Pb, Bi or Po can be far wider than the real one, as it is in PbTe and Bi₂Te₃.", "With spin–orbit coupling a gap in r²SCAN+rVV10 is usually too narrow, unless the bands are inverted, so it needn't be nearer the real one than the gap without.", "r²SCAN+rVV10 can choose the wrong magnetic order, or give one to a crystal that really has none."], "caution": "Some of these results are doubtful; see the notes after them.", "structure": {"cell": {"a": 4.683, "c": 27.659}, "sites": [["Fr", "3a", 0, 0, 0], ["Cm", "3b", 0, 0, 0.5], ["Po", "6c", 0, 0, 0.2309]], "relaxed_in": "r²SCAN+rVV10", "starting_structure": "a guess, made by putting other elements into another crystal's structure, with its cell estimated from like compounds, by learned potentials and a fit to DFT's volumes"}, "values": {"electron_mass_mₑ": 0.56, "electron_masses_by_direction_mₑ": {"in the ab plane": 0.48, "along c": 0.83}, "electron_density_of_states_mass_mₑ": 0.95, "effective_density_of_conduction_states_at_300_K_per_cm3": 2.3e+19, "distance_to_the_next_conduction_band_of_its_spin_eV": 0.21, "hole_mass_mₑ": 0.59, "hole_masses_by_direction_mₑ": {"in the ab plane": 0.42, "along c": 3.6}, "hole_density_of_states_mass_mₑ": 0.96, "effective_density_of_valence_states_at_300_K_per_cm3": 2.4e+19, "distance_to_the_next_valence_band_of_its_spin_eV": 0.01}, "ground_state": {"method": "r²SCAN+rVV10", "program": "dft", "energy_above_hull_meV_per_atom": 0, "magnetic_order": "antiferromagnetic"}, "notes_on_the_results": {"notes": ["Spin–orbit coupling, which is left out, takes much of r²SCAN+rVV10's gap, so the real masses may be far from these, and even several times lighter.", "The magnetic cell is twice as large as the crystal's primitive cell. That folds the bands, so the next band can be the same one, brought from another wavevector."]}, "run_times": {"this_property": ["r²SCAN+rVV10 single point with band energies, 6 runs (8 atoms, 128 k-points, spin-polarised): from 34 s (bands at 140 k-points) to 2.5 min (bands at 320 k-points) on 16 vCPUs, summing to 8.1 min.", "BoltzTraP2, band interpolation and Boltzmann transport (8 atoms, 18 bands, 659 irreducible k-points): 44 s on 4 vCPUs (AMD EPYC).", "Together these used 2.2 vCPU-hours."]}}